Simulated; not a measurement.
{"formula": "CrCl3", "space_group": "C2/m", "property": "the gap in a hybrid made for molecules, with unscreened exchange at long range", "method": {"name": "a long-range corrected hybrid, starting from the crystal as relaxed in r²SCAN+U+rVV10 (U = 1 eV on Cr)", "program": "dft", "settings": {"hybrid": "CAM-B3LYP"}, "run_in": "CAM-B3LYP", "as_run": ["The DFT code calculated the crystal as relaxed in r²SCAN+U+rVV10, with no atom moved and in its magnetic order, in CAM-B3LYP, which has 19% exact exchange at short range and 65% at long range, with parameters fitted to molecules."], "in_general": "CAM-B3LYP (Yanai et al., 2004) and LC-ωPBE (Vydrov and Scuseria, 2006) lack a crystal's screening. Spin–orbit coupling and zero-point motion are left out. Allowing for those, in our tests CAM-B3LYP's gaps were 1 to 3 eV too wide in semiconductors and main-group oxides, and LC-ωPBE's 4 to 5, reaching 5 and 7 with partly filled d shells. CAM-B3LYP was within about 1 eV in alkali halides and alkaline-earth fluorides. The DFT code gives the levels and the moments. Our own scripts find the band edges, taking levels between the k-mesh's points from a like hybrid of shorter range.", "caveats": ["An early structure has it in P3₂12. This is the accepted one at room temperature, in C2/m."]}, "structure": {"cell": {"a": 5.976, "b": 10.345, "c": 6.086, "beta": 108.55}, "sites": [["Cr", "4g", 0, 0.1666, 0], ["Cl", "4i", 0.2211, 0, 0.2331], ["Cl", "8j", 0.251, 0.3236, 0.2307]], "relaxed_in": "r²SCAN+U+rVV10 (U = 1 eV on Cr)", "starting_structure": "a calculated one from the Materials Project"}, "values": {"band_gap_by_CAM-B3LYP_in_eV": 7.09}, "notes_on_the_results": {"notes": ["The DFT code calculated the crystal as relaxed in r²SCAN+U+rVV10, with no atom moved and in its magnetic order, in CAM-B3LYP, which has 19% exact exchange at short range and 65% at long range, with parameters fitted to molecules.", "Band gap (CAM-B3LYP): 7.09 eV, indirect, from a point near k = (0.33, 1, −0.33) to a point near k = (0.14, 1, 0.36). Both edges belong to the majority spin. The least direct gap within one spin is 7.14 eV, at the zone-boundary point k = (0, 1, 0). r²SCAN+U+rVV10's own gap is 2.58 eV, from the zone-boundary point k = (0, 1, 0) to a point near k = (0.14, 1, 0.36), and its least direct gap within one spin is 2.66 eV. Here k is in the reciprocal axes of the conventional cell.", "Moments in CAM-B3LYP: Cr 2.75 (2.74 before) μB, with a net moment of 3.00 μB per formula unit."]}, "run_times": {"this_calculation": ["CAM-B3LYP single point (8 atoms, 36 k-points, spin-polarised): 32 s on 16 vCPUs (AMD EPYC).", "The DFT code, double-range-separated hybrid single point with band energies (8 atoms, 36 k-points, bands at 7 k-points, spin-polarised): 2.8 min on 16 vCPUs (AMD EPYC).", "Together these used 53 vCPU-minutes."]}}